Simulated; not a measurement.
{"formula": "MgPtIrO6", "space_group": "P-31c", "property": "magnetic ground state among collinear orders", "method": {"name": "r²SCAN", "program": "dft", "known_error": "On insulators without a U in our tests, it told rightly whether a magnet has a net moment or is an antiferromagnet in 124 of 135, missed measured ordered moments by 0.4 μB on average, and gave an order to 9 of 22 that really have none. Its competing phases and elements may have used any of our builds. Put on one zero, their energies agreed within 0.13 meV per atom in nine of ten, but about one magnetic run in fifty ended in another state."}, "notes": ["The moments are spins alone, and a site's is that within a sphere whose radius is about 0.4 of its atom's shortest bond. That holds only a third to three quarters of a 4d or 5d ion's spin.", "The values with spin–orbit coupling rest on a further run, with no atom moved and the spins started along c. All the others leave it out.", "The ground state's band edges weren't searched for again with spin–orbit coupling, so its gap with that may be too wide. The ground state's two gaps alone don't show whether spin–orbit coupling has inverted the bands.", "With spin–orbit coupling a gap in r²SCAN is usually too narrow, unless the bands are inverted, so it needn't be nearer the real one than the gap without.", "The magnetic orders were compared without spin–orbit coupling, which is strong on Ir, and can change which is lowest."], "caution": "Some of these results are doubtful; see the notes after them.", "values": {"magnetic_order": "antiferromagnetic", "net_moment_μB_per_formula_unit": 0.0, "site_moments_μB": {"Pt": [0.04, -0.04], "Ir": [0.99, -0.99], "O": [0.18, -0.18]}, "with_spin_orbit": {"sizes_of_spin_moments_μB": {"Ir": 0.91, "O": 0.16}}, "without_it_on_the_same_k_points": {"sizes_of_spin_moments_μB": {"Ir": 0.99, "O": 0.18}}, "list_of_orders": [{"order": "the ground state's order (spins opposed in 2/3 of the Ir–Ir pairs at 5.11 Å and 2/3 at 5.32 Å)", "energy_meV_per_magnetic_atom": -19.3}, {"order": "spins opposed in 2/3 of the Ir–Ir pairs at 5.11 Å and 1/3 at 5.32 Å", "energy_meV_per_magnetic_atom": -19.3}, {"order": "spins opposed in none of the Ir–Ir pairs at 5.11 Å and all at 5.32 Å", "energy_meV_per_magnetic_atom": -5.9}, {"order": "spins opposed in none of the Ir–Ir pairs at 5.11 Å and half at 5.32 Å", "energy_meV_per_magnetic_atom": -3.2}, {"order": "parallel spins", "energy_meV_per_magnetic_atom": 0}]}, "structure": {"cell": {"a": 5.107, "c": 8.853}, "sites": [["Mg", "2b", 0, 0, 0], ["Pt", "2c", "1/3", "2/3", 0.25], ["Ir", "2d", "2/3", "1/3", 0.25], ["O", "12i", 0.009, 0.3536, 0.6313]], "relaxed_in": "r²SCAN", "starting_structure": "a calculated one from the Alexandria database"}, "ground_state": {"method": "r²SCAN", "program": "dft", "energy_above_hull_meV_per_atom": 75}, "notes_on_the_results": {"notes": ["By their coarse meshes of k-points, the list's energies can be several meV off.", "The magnetic order is undecided, since the states that were compared may fill their orbitals differently. The values are for the one that ends lowest. Spins are opposed in 2/3 of the Ir–Ir pairs at 5.11 Å and in 2/3 at 5.32 Å. The spins form alternating (110) layers, 2.6 Å apart.", "This is the lowest state found from ten collinear starts. The list's distances and energies, per Ir, are from rougher runs with fewer k-points, on the structure relaxed from parallel spins. With the two compared states relaxed and with the full k-points, this state lies 21 meV per Ir below parallel spins. The list leaves out the state without moments, which lies at +370. In the list, the state at 0 is a metal.", "This order drops a symmetry axis through the Ir ions, whose partly filled d level can then take a filling of its orbitals that parallel spins may have missed. So its difference from parallel spins may not be a coupling of the spins, and the order is in doubt.", "In its magnetic order, a distortion strains the crystal by up to 0.3%, which is averaged out in the structure that is given.", "Without a U, the gap in r²SCAN of a compound with moments on an open d shell can be several times too narrow."]}}